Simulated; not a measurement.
{"formula": "Ba2FeIrO6", "space_group": "P-3m1", "property": "band gap", "method": {"name": "HSE06, without phonons or spin–orbit coupling", "program": "dft", "known_error": "In our tests HSE06 left no gap in two magnets that are measured to have one of about 1 eV or more."}, "notes": ["The calculation keeps the crystal's symmetry, so it could miss a gap that needs orbitals or charges to order, or atoms to pair.", "Spin–orbit coupling, which is left out, can open a gap in a partly filled 4d or 5d shell.", "An atomic sphere holds only a third to three quarters of a 4d or 5d ion's spin.", "The remaining notes are on the crystal's structure and ground state.", "The magnetic orders were compared without spin–orbit coupling, which is strong on Ir, and can change which is lowest.", "r²SCAN+U can choose the wrong magnetic order, or give one to a crystal that really has none."], "caution": "Some of these results are doubtful; see the notes after them.", "values": {"band_gap_eV": 0.0, "sizes_of_the_largest_moments_within_atomic_spheres_μB": {"Fe": 4.01, "Ir": 0.98, "O": 0.24}}, "structure": {"cell": {"a": 5.746, "c": 14.105}, "sites": [["Ba", "2c", 0, 0, 0.2496], ["Ba", "2d", "1/3", "2/3", 0.0912], ["Ba", "2d", "1/3", "2/3", 0.4043], ["Fe", "1a", 0, 0, 0], ["Fe", "2d", "1/3", "2/3", 0.6497], ["Ir", "1b", 0, 0, 0.5], ["Ir", "2d", "1/3", "2/3", 0.8422], ["O", "6i", 0.1636, 0.8364, 0.5798], ["O", "6i", 0.1686, 0.8314, 0.919], ["O", "6i", 0.4853, 0.5147, 0.7532]], "relaxed_in": "r²SCAN+U (U = 2.5 eV on Fe)", "starting_structure": "a guess, made by putting other elements into another crystal's structure, and relaxing or resizing it with learned potentials"}, "ground_state": {"method": "r²SCAN+U", "program": "dft", "energy_above_hull_meV_per_atom": 0, "band_gap_eV": 0.0, "band_gap_with_spin_orbit_eV": 0.0, "magnetic_order": "ferrimagnetic"}, "notes_on_the_results": {"notes": ["Those differ slightly, which adds to the error of any difference between the runs, and can by itself fail a check.", "It isn't counted as a half-metal in HSE06: the majority spin has a gap of 0.60 eV, but the Fermi level lies at or beyond its lower edge.", "HSE06's state is the lower of two that were found with the d or f orbitals filled differently, by 2 meV per atom.", "The remaining notes are on the crystal's structure and ground state.", "The Ir ions lie on a symmetry axis and, by a rough count from the net moment, may have their d level partly filled. Uniform strains that split it led to no clearly lower state, but no run started from a Jahn–Teller distortion that alternates from ion to ion. So r²SCAN+U could have missed a gap that needs such a distortion, or an order of the orbitals or charges.", "The crystal comes out as a metal with its U, which suits insulators: a U favours moments, and an order of charges or orbitals that would open a gap can be missed."]}, "run_times": {"this_property": ["HSE06 single point with band energies, 2 runs (30 atoms, 50 k-points, bands at 6 k-points, spin-polarised): 1.7 to 6.0 min each on 32 vCPUs.", "PBEsol+U single point, 3 runs (30 atoms, 9 k-points, spin-polarised): 22 to 57 s each on 4 vCPUs (AMD EPYC), summing to 1.8 min.", "PBEsol+U search for the lowest filling of the orbitals (30 atoms, 9 k-points, spin-polarised, light settings): 8.1 min on 4 vCPUs (AMD EPYC).", "PBEsol+U single point, 2 runs (30 atoms, 9 k-points, spin-polarised): 13 to 36 s each on 4 vCPUs (AMD EPYC).", "Together these used 4.8 vCPU-hours."]}}